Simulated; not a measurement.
{"formula": "GaTe", "space_group": "C2/m", "property": "Bader charges", "method": {"name": "r²SCAN+rVV10, with Bader's analysis of the density", "program": "our DFT code", "known_error": "In our tests on over 100 crystals, our DFT code's and VASP's mean charges of an element differed by 0.01 e in the median, and by about 0.3 e at most, in perchlorates, where our DFT code's match a calculation with all the electrons."}, "notes": ["A Bader charge is not an oxidation state: in a salt it's usually smaller, and in an alloy it also counts how the atoms share the space.", "Our own script averages the atoms' charges, and gives any maximum of the density on a bond between two like atoms of a non-metal or metalloid to those atoms.", "The values leave out spin–orbit coupling.", "The remaining notes are on the crystal's structure and ground state.", "A crystal with this formula and space group has been made, but this one began from another, predicted structure, and needn't have the same arrangement of atoms."], "caution": "The crystal's structure or ground state is in some doubt; see the notes after the results.", "values": {"mean_charges_e": {"Ga": 0.52, "Te": -0.52}, "mean_basin_volumes_Å3": {"Ga": 20.7, "Te": 43.6}}, "structure": {"cell": {"a": 10.251, "b": 4.079, "c": 6.315, "beta": 103.07}, "sites": [["Ga", "4i", 0.1083, 0, 0.4527], ["Te", "4i", 0.3303, 0, 0.7817]], "relaxed_in": "r²SCAN+rVV10", "starting_structure": "a calculated one from the Alexandria database"}, "ground_state": {"method": "r²SCAN+rVV10", "program": "our DFT code", "energy_above_hull_meV_per_atom": 88, "magnetic_order": "none"}, "notes_on_the_results": {"notes": ["The remaining notes are on the crystal's structure and ground state.", "The crystal lies 88 meV per atom above another structure of this formula, a measured one (COD 2107252) in space group C2/m too but with its atoms arranged differently.", "In r²SCAN+rVV10, a gap as narrow as this crystal's is often half the real one, or less."]}, "run_times": {"this_property": ["Our DFT code, r²SCAN+rVV10 single point with Bader charges (4 atoms, 288 k-points): 17 s on 4 vCPUs (AMD EPYC)."]}}